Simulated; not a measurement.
{"formula": "CrMnGa", "space_group": "I4mm", "property": "magnetocrystalline anisotropy and orbital moments", "method": {"name": "r²SCAN with spin–orbit coupling, in the projected form, by second variation, summed by tetrahedra", "program": "dft", "known_error": "On 20 ferromagnetic metals in our tests, given their measured structures and orders, it had the measured easy direction for 16 and the anisotropy constant within a factor of two for 10, but another order can reverse its sign. r²SCAN has no unique form for spins that can tilt. On 60 random magnets with small cells, in the DFT code but with smearing, older PAW data and coarser k-meshes, the spin–orbit part in its multicollinear form, which we trust less, differed from the projected form's by a median of 21%, and had the other sign for 6. In the projected form, second variation came within 10% of self-consistent runs for 56 of the 58 of those that had both."}, "notes": ["In the calculated order, spins are opposed in all of the Cr–Mn pairs at 2.62 Å and in none at 2.96 Å. The real crystal's pattern can be another.", "The anisotropy is for 0 K, and includes the dipolar energy. We haven't tested the orbital moments against measurements.", "The remaining notes are on the crystal's structure and ground state.", "r²SCAN puts the magnetic metals Cr, Fe and Co too low in energy beside many of their compounds, so one that has been made can seem unstable, most of all where that element is among its competing phases.", "r²SCAN can give a metal moments that are too large, or that the real one lacks, and can choose the wrong order.", "r²SCAN's large moments on Cr or Mn made several metals' volumes over 5% too large in our tests."], "values": {"anisotropy_constant_MJ_per_m3": 0.046, "anisotropy_energy_meV_per_magnetic_atom": 0.0061, "easy_axis": "c", "direction_is_clear_of_the_k_point_error": false, "orbital_moments_μB": {"spins along c": {"Cr": -0.017, "Mn": 0.013, "Ga": -0.004}, "spins along a": {"Cr": -0.016, "Mn": 0.011, "Ga": -0.001}}}, "structure": {"cell": {"a": 3.14, "c": 8.69}, "sites": [["Cr", "2a", 0, 0, 0], ["Mn", "2a", 0, 0, 0.3407], ["Ga", "2a", 0, 0, 0.6731]], "relaxed_in": "r²SCAN", "starting_structure": "a calculated one from the Alexandria database"}, "ground_state": {"method": "r²SCAN", "program": "dft", "energy_above_hull_meV_per_atom": 45, "magnetic_order": "antiferromagnetic"}, "notes_on_the_results": {"notes": ["Spin–orbit coupling is added to the collinear state by second variation. In r²SCAN the spin moments within atomic spheres are Cr ±3.14, Mn ±3.51, Ga ±0.11 μB. The magnetic atoms are taken to be those of Cr and Mn.", "The easy axis comes out as c. Spins at right angles to it, along a, cost 0.0061 meV per magnetic atom more, so K = 0.046 MJ/m³, to within about 0.029 from the k-points and how they are summed. K is too near its error, so which direction is easier isn't settled.", "In meV per magnetic atom, the energy along a less that along c is made of +0.048 from spin–orbit coupling in second variation with smearing, −0.001 from removing the smearing and −0.041 from the dipolar fields between the atoms (without a sample's shape). Half the change in each element's spin–orbit energy is Cr +0.012, Mn +0.027, Ga +0.010. That splits what two elements cause together equally between them, and would add up to the first part if second order were exact.", "Orbital moments are means over a site's atoms, projected on orthogonalised (Löwdin) atomic orbitals, in second variation, and positive where parallel to the atom's spin.", "The dipolar part is summed over the spin density of the run without spin–orbit coupling. It leaves out each atom's field on itself, taking an atom to be all the points that lie nearest to it.", "In its projected form, r²SCAN sees the spin density only along the direction that is being tested, so a tilt of the spins away from that direction has no exchange field.", "The finest k-mesh has 3,456 points. The directions' energies are summed on it by tetrahedra, which have no smearing but converge more slowly with the k-mesh. The density, the spin and orbital moments and the elements' shares have a Gaussian smearing of 0.1 eV. The PAW data and the cutoff, of 528 eV, are the defaults of the DFT code."]}, "run_times": {"this_property": ["r²SCAN single point (6 atoms, 432 k-points, spin-polarised): 14 s on 4 vCPUs (Intel Xeon).", "NumPy and SciPy, dipolar sum over the spin density: 3 s on 4 vCPUs (Intel Xeon).", "r²SCAN single point with force-theorem magnetic anisotropy, continued from the converged state (6 atoms, 432 k-points, 3,456-point k-mesh for the non-self-consistent bands, spin-polarised): 2.5 min on 4 vCPUs (Intel Xeon).", "Together these used 11 vCPU-minutes."]}}